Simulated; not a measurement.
{"material": "amorphous SiO₂/largely crystalline HfO₂ with an oxide layer of 50% Ba and 50% Y, at 3.6×10¹⁴ cations/cm²", "family": "thinner and thicker dipole layers between amorphous silica and largely crystalline hafnia", "design": {"dopant": "Y", "codopant": "Ba", "share": 50, "cations": 4}, "added_cations_1e14_per_cm2": {"Ba": 1.81, "Y": 1.81}, "method": "Learned potentials made this structure. NEP89 quenched the two films, and PET-MAD relaxed them, and then, with every mass set to 25 u, melted the middle of the stack at 5000 K, held it at 3200 K for 4.5 ps, cooled it to 1400 K in 9 ps and then to 100 K, and relaxed it. r²SCAN at 500 eV (PAW, Γ point, dipole correction) then relaxed it for up to 12 steps, towards 0.12 eV/Å. Atoms tagged 0 stayed where the potentials put them, and those tagged 2 moved as one body. The undoped stacks' and crystalline oxides' values were calculated beforehand in the DFT code, with the same PAW files. A threshold shift is the vacuum step of a blank, which is the same stack with a layer of HfO₂, less this stack's. The blank's layer has as many cations as this one. What HSE06 adds to the blank is taken from a blank with eight. No cell was tested for whether bonds still join the silica to the hafnia.", "check_against_measurements": "At this dose the method failed its check. With La, Al and Y, mean shifts from the blank were 0.165 V off, where predicting no shift gives 0.166, though the three came out in the measured order. From the stack with no layer, which wasn't the check's zero, they were 0.05 V off. The measured values were interpolated or scaled from other doses, and the other elements and quantities are unchecked at this one. No measured shift was compared for Ba. Measured with Y alone, in other stacks: −0.14 V for 0.1 nm of its oxide, and −0.22 V for 0.7 nm (Zheng et al., IEEE Transactions on Electron Devices, 2022).", "limits": "There is no silicon channel, gate metal or fixed charge, and the layer was put at the interface by hand. The potentials have no explicit long-range electrostatics. PET-MAD's energies favour large dipoles more than r²SCAN's do, so it probably exaggerates differences between layers. The slab's free faces can set its gap. The melt's height is fixed by an assumed volume for each oxide, which the added thickness mostly repeats.", "note": "This is one small glass. Its step scatters from glass to glass by 0.6 to 1.2 V, depending on the layer, so only the mean of many is a prediction. A state's shares are as the DFT code divides it among the atoms, and another division would give other shares.", "zero_of_the_shifts": "The blank only adds HfO₂ to HfO₂, which should shift nothing, yet its vacuum step lies 0.21 ± 0.05 V from that of the stack with no layer, for an unknown cause. So the zero of these shifts is unsure by about that much, and those from the blank were mostly more negative than the measured ones.", "threshold_shift_of_all_cells_V": {"mean": -0.535, "standard_error": 0.074, "cells": 128, "mean_from_the_stack_with_no_layer": -0.322}, "r2SCAN": {"vacuum_step_hafnia_less_silica_eV": -0.719, "slab_gap_eV": 4.464, "highest_filled_state_shares": {"O": 0.93, "Si": 0.0, "Hf": 0.05, "Y": 0.01, "Ba": 0.0}, "lowest_empty_state_shares": {"O": 0.39, "Si": 0.0, "Hf": 0.6, "Y": 0.0, "Ba": 0.0}, "threshold_shift_V": -0.089, "largest_force_left_eV_per_angstrom": 0.098, "dopants": {"Ba": {"effective_coordination_number": 5.24, "oxygen_bond_angstrom": 2.703, "share_of_its_oxygens_on_Si": 0.5, "share_of_its_oxygens_on_Hf": 0.7}, "Y": {"effective_coordination_number": 4.69, "oxygen_bond_angstrom": 2.248, "share_of_its_oxygens_on_Si": 0.5, "share_of_its_oxygens_on_Hf": 0.6}}, "Si_O_Si_bridges": 45, "oxygens_on_one_Si": 6, "O_O_bonds": 0}, "HSE06_on_that_structure": {"vacuum_step_hafnia_less_silica_eV": -0.827, "slab_gap_eV": 5.498}, "structure_from_the_learned_potentials": {"cell_angstrom": [10.5, 10.5, 28.0], "elements": "O Si Si O O Si Si O O Si O O Si O O O O O Si O O O O O O O O O Si O O Si O O O Si Si O O O Si O O O Si O O Si O O Si Si Si O Si O O O O Si O O Si Si Si O Si Si O O O O Hf Hf O Hf Hf O O O Hf Hf O O O O O O O O O O Hf O O O Hf Hf Hf O O O O O O Hf O Hf O O O O O O O O O Hf Hf Hf O O O Hf O O O Hf O O Hf Hf Hf O O Hf O O Hf O O Hf O Hf Y Ba Y O O O Ba O O", "tags": "100010111110100100110000101010101110111100001000010111000110101000100110121112112212122212122221121221112221121211222221211111121211212222111122111111111", "positions_angstrom": [[10.421, 10.478, 10.189], [2.773, 7.508, 6.169], [5.548, 6.995, 6.973], [3.584, 1.217, 7.914], [4.009, 0.357, 12.859], [3.217, 6.475, 8.679], [10.405, 4.82, 10.62], [2.839, 3.212, 12.665], [4.2, 10.294, 10.207], [4.698, 9.947, 11.719], [8.226, 2.539, 9.288], [2.497, 7.604, 7.768], [4.039, 0.099, 14.494], [8.548, 8.969, 6.011], [0.393, 4.509, 6.748], [10.103, 8.629, 12.143], [6.854, 7.806, 7.485], [10.115, 5.268, 9.111], [3.896, 1.224, 9.498], [4.462, 8.368, 11.942], [9.142, 8.653, 8.581], [6.147, 5.694, 6.212], [2.276, 0.732, 5.782], [8.913, 0.657, 7.548], [2.676, 1.926, 10.28], [10.33, 0.14, 5.404], [0.934, 0.241, 12.796], [8.212, 4.478, 7.455], [10.282, 10.241, 11.827], [4.796, 1.503, 5.632], [9.175, 3.957, 11.268], [2.027, 4.667, 6.701], [3.102, 6.727, 10.248], [8.842, 0.352, 12.233], [5.241, 2.096, 9.813], [0.05, 9.358, 9.002], [5.316, 3.714, 9.642], [5.504, 0.551, 15.045], [6.283, 10.142, 12.005], [1.974, 7.663, 12.285], [6.69, 4.342, 6.912], [7.545, 0.778, 5.288], [4.416, 7.71, 6.017], [2.776, 3.269, 6.292], [7.459, 0.563, 11.456], [5.593, 3.934, 8.054], [2.401, 5.958, 5.734], [9.656, 5.201, 7.563], [9.346, 6.672, 6.952], [7.229, 2.165, 11.713], [8.824, 0.057, 6.016], [2.71, 3.347, 11.092], [0.615, 7.618, 11.382], [0.798, 8.143, 9.854], [1.202, 10.078, 6.109], [2.55, 5.073, 8.19], [4.798, 6.534, 8.333], [10.488, 6.147, 11.517], [3.949, 4.2, 10.356], [6.364, 1.635, 6.045], [6.616, 4.308, 10.434], [6.475, 1.238, 7.627], [7.836, 3.269, 10.687], [3.366, 1.736, 6.398], [7.773, 1.135, 8.61], [0.888, 9.844, 7.7], [3.442, 7.096, 11.778], [8.456, 7.984, 7.277], [6.737, 3.186, 5.8], [1.265, 4.005, 10.733], [7.53, 0.171, 9.872], [1.851, 8.677, 5.516], [4.514, 3.266, 18.59], [4.501, 2.226, 22.286], [7.939, 1.953, 16.806], [7.99, 3.229, 18.508], [0.935, 8.581, 18.473], [2.75, 1.078, 22.71], [1.013, 2.07, 16.926], [6.243, 9.583, 18.998], [2.748, 10.144, 21.183], [6.253, 10.142, 21.181], [9.757, 4.672, 19.086], [4.5, 3.479, 20.705], [3.496, 9.071, 14.688], [6.253, 8.769, 22.651], [9.751, 8.768, 22.663], [8.012, 8.731, 20.7], [4.414, 10.039, 17.185], [2.748, 6.33, 22.712], [2.741, 0.904, 15.131], [4.501, 0.755, 20.896], [9.748, 4.888, 21.187], [8.0, 6.007, 20.892], [6.252, 1.077, 22.71], [9.782, 7.408, 19.009], [8.115, 8.719, 18.584], [4.5, 7.477, 22.283], [2.778, 5.841, 17.25], [0.992, 8.731, 20.7], [8.003, 3.481, 20.703], [9.779, 9.964, 18.894], [2.632, 7.432, 18.494], [6.258, 2.034, 18.71], [1.0, 0.758, 20.894], [2.747, 4.89, 21.19], [4.499, 6.004, 20.897], [0.972, 3.332, 18.564], [6.269, 4.642, 18.978], [6.252, 3.519, 22.658], [2.727, 2.164, 18.855], [8.003, 0.758, 20.891], [1.181, 9.963, 16.992], [7.939, 9.975, 17.031], [0.999, 3.48, 20.707], [2.746, 8.77, 22.651], [6.25, 6.329, 22.71], [8.003, 2.225, 22.285], [6.25, 4.891, 21.187], [6.331, 5.726, 17.075], [4.502, 8.729, 20.7], [0.953, 4.855, 17.148], [7.807, 7.134, 17.414], [6.195, 0.729, 17.052], [6.094, 5.71, 15.14], [9.72, 2.176, 18.692], [8.158, 4.65, 17.038], [8.002, 7.477, 22.283], [4.942, 7.226, 17.303], [9.746, 3.517, 22.661], [9.65, 0.772, 17.09], [2.733, 0.855, 17.336], [0.997, 7.478, 22.284], [2.773, 4.643, 19.048], [9.747, 6.325, 22.712], [9.751, 10.139, 21.185], [9.75, 1.074, 22.712], [0.998, 6.005, 20.896], [4.346, 8.669, 18.582], [4.465, 4.617, 17.071], [4.461, 2.038, 16.946], [9.687, 6.042, 17.543], [2.75, 3.52, 22.662], [1.0, 2.224, 22.289], [1.123, 9.494, 14.797], [4.71, 3.609, 14.346], [4.574, 7.166, 14.576], [2.975, 6.1, 15.344], [10.094, 0.434, 15.192], [4.091, 6.028, 12.748], [0.74, 2.491, 14.133], [0.438, 7.476, 16.734], [2.688, 9.929, 19.053]]}, "structure_after_r2SCAN": {"cell_angstrom": [10.5, 10.5, 28.0], "elements": "O Si Si O O Si Si O O Si O O Si O O O O O Si O O O O O O O O O Si O O Si O O O Si Si O O O Si O O O Si O O Si O O Si Si Si O Si O O O O Si O O Si Si Si O Si Si O O O O Hf Hf O Hf Hf O O O Hf Hf O O O O O O O O O O Hf O O O Hf Hf Hf O O O O O O Hf O Hf O O O O O O O O O Hf Hf Hf O O O Hf O O O Hf O O Hf Hf Hf O O Hf O O Hf O O Hf O Hf Y Ba Y O O O Ba O O", "tags": "100010111110100100110000101010101110111100001000010111000110101000100110121112112212122212122221121221112221121211222221211111121211212222111122111111111", "positions_angstrom": [[10.38, 10.502, 10.15], [2.773, 7.508, 6.169], [5.548, 6.995, 6.973], [3.584, 1.217, 7.914], [3.894, 0.545, 12.709], [3.217, 6.475, 8.679], [10.391, 4.853, 10.624], [2.845, 3.307, 12.626], [4.15, 10.305, 10.157], [4.608, 10.03, 11.694], [8.241, 2.537, 9.278], [2.497, 7.604, 7.768], [3.857, 0.445, 14.363], [8.548, 8.969, 6.011], [0.393, 4.509, 6.748], [10.086, 8.68, 12.136], [6.854, 7.806, 7.485], [10.115, 5.268, 9.111], [3.875, 1.257, 9.495], [4.35, 8.461, 12.003], [9.142, 8.653, 8.581], [6.147, 5.694, 6.212], [2.276, 0.732, 5.782], [8.913, 0.657, 7.548], [2.655, 1.999, 10.238], [10.33, 0.14, 5.404], [0.872, 0.339, 12.724], [8.212, 4.478, 7.455], [10.23, 10.284, 11.786], [4.796, 1.503, 5.632], [9.187, 3.947, 11.264], [2.027, 4.667, 6.701], [3.095, 6.763, 10.231], [8.775, 0.324, 12.202], [5.228, 2.114, 9.826], [0.05, 9.358, 9.002], [5.323, 3.73, 9.641], [5.315, 0.961, 14.883], [6.194, 10.189, 11.995], [1.931, 7.659, 12.265], [6.69, 4.342, 6.912], [7.545, 0.778, 5.288], [4.416, 7.71, 6.017], [2.776, 3.269, 6.292], [7.397, 0.574, 11.446], [5.593, 3.934, 8.054], [2.401, 5.958, 5.734], [9.656, 5.201, 7.563], [9.346, 6.672, 6.952], [7.223, 2.183, 11.694], [8.824, 0.057, 6.016], [2.719, 3.412, 11.06], [0.574, 7.649, 11.388], [0.792, 8.157, 9.858], [1.202, 10.078, 6.109], [2.55, 5.073, 8.19], [4.798, 6.534, 8.333], [10.408, 6.191, 11.507], [3.961, 4.253, 10.323], [6.364, 1.635, 6.045], [6.638, 4.322, 10.406], [6.475, 1.238, 7.627], [7.844, 3.272, 10.673], [3.366, 1.736, 6.398], [7.773, 1.135, 8.61], [0.888, 9.844, 7.7], [3.398, 7.134, 11.759], [8.456, 7.984, 7.277], [6.737, 3.186, 5.8], [1.271, 4.083, 10.738], [7.482, 0.178, 9.862], [1.851, 8.677, 5.516], [4.284, 3.73, 18.384], [4.275, 2.672, 22.073], [7.723, 2.39, 16.602], [7.78, 3.667, 18.305], [0.732, 9.029, 18.297], [2.524, 1.523, 22.497], [0.792, 2.506, 16.702], [6.032, 10.054, 18.779], [2.522, 10.589, 20.97], [6.028, 10.587, 20.968], [9.529, 5.118, 18.871], [4.275, 3.924, 20.492], [3.314, 9.431, 14.625], [6.027, 9.215, 22.438], [9.525, 9.214, 22.45], [7.786, 9.176, 20.487], [4.195, 10.507, 17.007], [2.523, 6.776, 22.499], [2.586, 1.293, 14.961], [4.275, 1.2, 20.682], [9.522, 5.334, 20.974], [7.774, 6.452, 20.679], [6.026, 1.522, 22.496], [9.588, 7.849, 18.794], [7.902, 9.165, 18.382], [4.274, 7.922, 22.07], [2.529, 6.286, 17.042], [0.767, 9.176, 20.487], [7.777, 3.926, 20.49], [9.559, 10.406, 18.677], [2.429, 7.89, 18.258], [6.04, 2.488, 18.515], [0.774, 1.203, 20.681], [2.521, 5.335, 20.977], [4.273, 6.449, 20.684], [0.743, 3.77, 18.348], [6.05, 5.092, 18.774], [6.026, 3.964, 22.444], [2.5, 2.623, 18.648], [7.777, 1.203, 20.678], [1.004, 10.403, 16.838], [7.718, 10.402, 16.826], [0.774, 3.925, 20.494], [2.52, 9.215, 22.438], [6.025, 6.774, 22.497], [7.777, 2.67, 22.072], [6.025, 5.336, 20.974], [6.126, 6.18, 16.912], [4.276, 9.174, 20.487], [0.719, 5.303, 16.943], [7.599, 7.577, 17.236], [5.988, 1.152, 16.901], [5.956, 6.111, 14.993], [9.506, 2.614, 18.48], [7.953, 5.089, 16.838], [7.776, 7.922, 22.07], [4.784, 7.719, 17.072], [9.52, 3.962, 22.448], [9.427, 1.192, 16.877], [2.524, 1.307, 17.139], [0.771, 7.923, 22.071], [2.539, 5.099, 18.836], [9.522, 6.77, 22.499], [9.525, 10.584, 20.972], [9.524, 1.519, 22.499], [0.772, 6.451, 20.683], [4.136, 9.122, 18.373], [4.236, 5.098, 16.874], [4.258, 2.508, 16.749], [9.466, 6.488, 17.332], [2.524, 3.965, 22.449], [0.774, 2.669, 22.076], [0.938, 9.678, 14.77], [4.686, 3.898, 14.263], [4.426, 7.531, 14.445], [2.709, 6.63, 15.162], [9.908, 0.721, 15.026], [4.074, 6.093, 12.723], [0.603, 2.708, 13.904], [0.224, 7.953, 16.499], [2.478, 10.376, 18.858]]}, "run_times": ["melt and quench of 2 cells with the learned potential PET-MAD, 64 runs (153 atoms): 1,870 to 5,090 s each on 4 vCPUs (AMD EPYC, Intel Xeon).", "r²SCAN relaxation, 128 runs (153 atoms): 103 to 1,250 s each on 16 vCPUs (AMD EPYC, Intel Xeon).", "HSE06 single point, 4 runs (153 atoms): 381 to 768 s each on 16 vCPUs (AMD EPYC, Intel Xeon)."]}